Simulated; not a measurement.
{"formula": "SrIrCu", "space_group": "Imma", "property": "relaxed structure and formation energy", "method": {"name": "r²SCAN", "program": "dft", "known_error": "On alloys and other crystals with few anions or none in our tests, it missed measured formation enthalpies by 0.05 eV per atom and volumes by 1.5% on average. Its competing phases and elements may have used any of our builds. Put on one zero, their energies agreed within 0.13 meV per atom in nine of ten, but about one magnetic run in fifty ended in another state."}, "notes": ["A learned potential took the relaxation's first steps, and DFT finished it. No distortion of lower symmetry was looked for, except any that an order of spins or orbitals brings, so the crystal may be unstable against one.", "The values with spin–orbit coupling rest on a further run, with no atom moved and the spins started along c. All the others leave it out.", "The hull is built from a list of measured and predicted phases of these elements, in the same method. Most of those were relaxed by a learned potential and then loosely by DFT, which in a few left the potential's cell as it was.", "In our tests the cohesive energies of 22 transition metals missed by 0.4 eV per atom on average, and a compound carries its elements' errors in proportion.", "The states at the Fermi level are averaged over about 0.1 eV.", "The formation energy is relative to fcc Sr (ferromagnetic in r²SCAN, unlike the real metal; the moments lower that metal by about 8 meV per Sr atom), fcc Ir and fcc Cu.", "Our list of phases has no other structure of this formula, so none was compared.", "The magnetic orders were compared without spin–orbit coupling, which is strong on Ir, and can change which is lowest."], "caution": "Some of these results are doubtful; see the notes after them.", "structure": {"cell": {"a": 5.354, "b": 5.456, "c": 7.651}, "sites": [["Sr", "4e", 0, 0.25, 0.6193], ["Ir", "4c", 0.25, 0.25, 0.25], ["Cu", "4a", 0, 0, 0]], "relaxed_in": "r²SCAN", "before_relaxation": {"source": "a calculated one from the Alexandria database", "space_group": "Imma", "cell": {"a": 5.416, "b": 5.493, "c": 7.701}, "sites": [["Sr", "4e", 0, 0.25, 0.6194], ["Ir", "4c", 0.25, 0.25, 0.25], ["Cu", "4a", 0, 0, 0]]}}, "values": {"formation_energy_eV_per_atom": -0.19, "energy_above_hull_meV_per_atom": 54, "cohesive_energy_eV_per_atom": 4.46, "band_gap_eV": 0.0, "states_at_fermi_level_per_eV_per_atom": 0.56, "unenhanced_sommerfeld_coefficient_mJ_per_K2_per_mol_of_atoms": 1.31, "density_g_per_cm3": 10.21, "volume_Å3_per_atom": 18.62, "magnetic_order": "ferromagnetic", "kind_of_order_is_decided_in_this_method": true, "net_moment_μB_per_formula_unit": 0.34, "formation_energy_with_spin_orbit_eV_per_atom": -0.187, "band_gap_with_spin_orbit_eV": 0.0, "states_at_fermi_level_with_spin_orbit_per_eV_per_atom": 0.55, "dimensions_of_bonding": 3, "is_polar": false, "nearest_neighbours_Å": {"Ir–Ir": 2.68, "Ir–Cu": 2.7, "Sr–Ir": 3.13}, "neighbours": {"Sr": "6 Ir (2 at 3.13 and 4 at 3.20 Å), 6 Cu (4 at 3.14 and 2 at 3.22 Å) and 4 Sr (2 at 3.28 and 2 at 3.34 Å)", "Ir": "2 Ir at 2.68 Å, 4 Cu at 2.70 Å and 6 Sr (2 at 3.13 and 4 at 3.20 Å) [icosahedron]", "Cu": "4 Ir at 2.70 Å, 2 Cu at 2.73 Å and 6 Sr (4 at 3.14 and 2 at 3.22 Å) [icosahedron]"}, "lowest_mixture_of_other_formulas": [{"formula": "SrIr", "space_group": "P6_3/mmc", "share_of_atoms": 0.564, "formation_energy_eV_per_atom": -0.361, "structure_is_by_analogy": true}, {"formula": "SrCu13", "space_group": "Fm-3c", "share_of_atoms": 0.359, "formation_energy_eV_per_atom": -0.031, "structure_is_by_analogy": true}, {"formula": "SrIr2", "space_group": "P4_132", "share_of_atoms": 0.077, "formation_energy_eV_per_atom": -0.379, "structure_is_from": "our own calculations"}], "energy_above_that_mixture_meV_per_atom": 54}, "notes_on_the_results": {"notes": ["DFT often gives a metal weak moments that the real one lacks, so this one's may not be real."]}, "run_times": {"relaxation_and_ground_state": ["The learned potential PET-MAD, first guess at the structure, which DFT may not use (6 atoms): 15 s on 4 vCPUs (AMD EPYC).", "r²SCAN single point, 7 runs: from 9 s (6 atoms, 300 k-points, light settings) to 32 s (12 atoms, 150 k-points, spin-polarised, light settings) on 4 vCPUs (AMD EPYC), summing to 2.0 min.", "r²SCAN single point, 3 runs (spin-polarised): from 11 s (12 atoms, 160 k-points, light settings) to 32 s (12 atoms, 500 k-points) on 16 vCPUs (AMD EPYC), summing to 54 s.", "r²SCAN relaxation, 4 runs (spin-polarised): from 13 s (6 atoms, 7×7×7 k-mesh, 7 steps) to 54 s (12 atoms, 500 k-points, 4 steps) on 16 vCPUs (AMD EPYC), summing to 1.7 min.", "r²SCAN single point, 2 runs (spin-polarised, light settings): 49 s (12 atoms, 150 k-points) and 53 s (6 atoms, 300 k-points) on 4 vCPUs (AMD EPYC).", "r²SCAN single point, 3 runs (spin-polarised, light settings): from 23 s (12 atoms, 160 k-points) to 50 s (24 atoms, 96 k-points) on 16 vCPUs (AMD EPYC), summing to 2.0 min.", "r²SCAN single point with band energies (6 atoms, 10×10×10 k-mesh, bands at 280 k-points, spin-polarised): 16 s on 16 vCPUs (AMD EPYC).", "r²SCAN single point with density of states (6 atoms, 192 k-points, 1,536-point k-mesh for the density of states, spin-polarised): 14 s on 16 vCPUs (AMD EPYC).", "r²SCAN+SOC single point with density of states (6 atoms, 192 k-points, 1,536-point k-mesh for the density of states): 20 s on 16 vCPUs (AMD EPYC).", "Together these used 1.7 vCPU-hours."]}}